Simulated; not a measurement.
{"formula": "Au7GaSn2Sb2", "space_group": "I4/mmm", "property": "optical response and colour of a metal", "method": {"name": "r²SCAN", "program": "dft", "known_error": "In our tests on 21 metals, its reflectance near 633 nm missed the measured one by 4 percentage points in the median, but by 19 to 28 in copper, TiN and AuAl₂, and in an earlier test by 38 in VN."}, "notes": ["The spectrum is that of independent particles, without local fields or spin–orbit coupling. The free electrons' damping isn't calculated, but taken as 0.1 eV. The transitions between bands are smeared by 0.1 eV, and their lifetimes, which would smooth peaks and dips, are left out.", "A reflectance is a flat surface's at normal incidence, and the colour is that of its mirror reflection in daylight. They and ε are means over polarisations. The film is free-standing and has that mean ε, and the sunlight is AM1.5G. The sphere is far smaller than the wavelength, and a value for a range is a mean over photon energy.", "r²SCAN puts the filled d bands of Au too high, so any transitions from them begin too low, in a true metal by some tenths of an eV.", "The lowest plasmon is taken as the first energy at which ε₁ rises through zero with an ε₂ under 2, or under 5 if that zero is sharp. The strongest peak of energy loss can lie far higher. Over 8 eV ε₁ often grazes zero, so the plasmon can be many eV wide, and another zero could have counted. Its energy hasn't been tested against measurement."], "structure": {"cell": {"a": 4.103, "c": 32.323}, "sites": [["Au", "2a", 0, 0, 0], ["Au", "4e", 0, 0, 0.2037], ["Au", "8g", 0, 0.5, 0.0642], ["Ga", "2b", 0, 0, 0.5], ["Sn", "4e", 0, 0, 0.1208], ["Sb", "4e", 0, 0, 0.2873]], "relaxed_in": "r²SCAN", "starting_structure": "a calculated one from the Alexandria database"}, "values": {"unscreened_plasma_energy_of_free_electrons_eV": 6.34, "least_unscreened_plasma_energy_over_polarisations_eV": 3.58, "polarisation_of_plasmon_and_onset": "across c", "lowest_plasmon_eV": 9.55, "interband_onset_eV": null, "reflectance_percent": {"450 nm": 65, "550 nm": 70, "633 nm": 73, "650 nm": 73}, "permittivity_at_633_nm": {"ε1": -12, "ε2": 16}, "interband_ε2": {"0.5 eV": 92, "0.75 eV": 55, "1 eV": 40, "1.25 eV": 27, "1.5 eV": 19, "2 eV": 15, "3 eV": 9.5, "5 eV": 4.4}, "plasmonic_quality_−ε1/ε2_at_633_nm": 0.78, "colour_CIELAB": {"L*": 87, "a*": -1, "b*": 5, "C*": 5}, "sunlight_absorbed_by_an_opaque_piece_percent": 25, "daylight_through_a_10_nm_film_percent": 25, "width_of_hyperbolic_range_eV": 0.0, "absorption_of_a_small_sphere_in_water_um2_per_um3": {"400 to 700 nm": 18, "700 to 1350 nm": 2.5}, "mean_interband_ε2_from_800_to_2500_nm": 42}, "ground_state": {"method": "r²SCAN", "program": "dft", "energy_above_hull_meV_per_atom": 89, "magnetic_order": "none"}, "notes_on_the_results": {"notes": ["The free electrons' plasma energy is 6.34 eV (7.3 across c and 3.6 along c). The plasmon is given for light polarised across c, where the crystal conducts best. With the transitions between bands, the lowest plasmon lies at 9.55 eV, where that polarisation's ε₁ rises through zero and ε₂, with the free electrons' part, is 2.0.", "For light polarised across c, the ε₂ of the transitions between bands is already over 1 at 0.3 eV, the lowest energy that is looked at, so no onset is given. A clear window, in which it stays under 1 just above the plasmon, is looked for only where the plasmon lies under 5 eV.", "At 633 nm, by axis, ε is −17 + 10i across c and −1.6 + 26i along c. Depending on the polarisation, it reflects 80% across c and 59% along c, a contrast of 21 points.", "The absorption of a small sphere of it in water has no strong, clear peak between 0.5 and 5 eV, but rises to 120 μm² per μm³ by 5 eV. The sphere's plasmon needs ε₁ near −3.5 and a small ε₂."]}, "run_times": {"this_property": ["r²SCAN single point with independent-particle optics (12 atoms, 256 k-points, 128-point k-mesh for the optics, 185 bands, k·p interpolation between the k-points): 4.7 min on 4 vCPUs (Intel Xeon)."]}}